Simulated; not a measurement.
{"formula": "Ba2Ga2Al", "space_group": "C2/m", "property": "Bader charges", "method": {"name": "r²SCAN, with Bader's analysis of the density", "program": "our DFT code", "known_error": "In our tests on over 100 crystals, our DFT code's and VASP's mean charges of an element differed by 0.01 e in the median, and by about 0.3 e at most, in perchlorates, where our DFT code's match a calculation with all the electrons."}, "notes": ["Sites are numbered by element in the order of the structure's list, and are given only where an element's atoms differ by 0.05 e or more.", "A Bader charge is not an oxidation state: in a salt it's usually smaller, and in an alloy it also counts how the atoms share the space.", "Our own script averages the atoms' charges, and gives any maximum of the density on a bond between two like atoms of a non-metal or metalloid to those atoms.", "Electrons between the atoms, as in an electride, count as an atom's unless the density has a maximum there."], "values": {"mean_charges_e": {"Ba": 1.08, "Ga": -1.13, "Al": 0.09}, "charges_of_unlike_sites_e": {"Ga1": -0.93, "Ga2": -1.33}, "mean_basin_volumes_Å3": {"Ba": 30.5, "Ga": 32.6, "Al": 22.6}}, "structure": {"cell": {"a": 11.474, "b": 5.084, "c": 11.496, "beta": 117.38}, "sites": [["Ba", "4i", 0.0885, 0, 0.3803], ["Ba", "4i", 0.3218, 0, 0.8335], ["Ga", "4i", 0.0969, 0, 0.9558], ["Ga", "4i", 0.3975, 0, 0.3909], ["Al", "4i", 0.3631, 0, 0.1481]], "relaxed_in": "r²SCAN", "starting_structure": "a calculated one from the Alexandria database"}, "ground_state": {"method": "r²SCAN", "program": "our DFT code", "energy_above_hull_meV_per_atom": 53, "magnetic_order": "none"}, "run_times": {"this_property": ["Our DFT code, r²SCAN single point with Bader charges (10 atoms, 300 k-points): 15 s on 16 vCPUs (AMD EPYC)."]}}